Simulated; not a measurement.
{"formula": "ZrSiO4", "space_group": "I4_1/amd", "property": "a calculation that gave no result", "of": "relaxed structure and ground state", "method": {"name": "AM05", "program": "VASP 6.6.1", "in_general": "The crystal is relaxed with density functional theory in VASP, a plane-wave PAW code, using AM05, a GGA functional, with spin. DFT starts from a learned potential's guess (PET-MAD or PET-OMat) where that lies near the starting structure, and from the starting structure too where the guess goes far. A few collinear magnetic orders are tried wherever a moment survives, and the relaxation keeps the starting symmetry unless such an order lowers it. All this is at 0 K, for perfectly ordered crystals, without zero-point energy, spin–orbit coupling, a Hubbard U or long-range dispersion forces. VASP gives the energies, forces and stresses, and our own optimiser moves the atoms and the cell, with the stress corrected for the finite cutoff."}, "notes": ["Its times may leave out other runs that it had begun."], "structure": {"relaxed_in": null, "starting_structure": "a measured one from the Crystallography Open Database", "before_relaxation": {"space_group": "I4_1/amd", "origin_choice": 2, "cell": {"a": 6.614, "c": 5.985}, "sites": [["Zr", "4a", 0, 0.75, 0.125], ["Si", "4b", 0, 0.25, 0.375], ["O", "16h", 0, 0.0658, 0.1954]]}}, "notes_on_the_results": {"notes": ["The electrons did not reach self-consistency."]}, "run_times": {"this_calculation": ["VASP, AM05 single point, with its SCF unconverged, 2 runs (12 atoms, 32 k-points, spin-polarised, light settings): 14 min each on 16 vCPUs (AMD EPYC).", "VASP, check of an input that wasn't run, unfinished: 2 s on 16 vCPUs (AMD EPYC).", "Together these used 7.3 vCPU-hours."]}}